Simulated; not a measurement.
{"series": "Loss of a proton from M(V) with 1 × phosphate, at a net charge of −1", "what_changes": "the element M", "about": "These values are gathered from the members' own records, and the series may have further members that aren't given here. A pair of members is compared in the methods that have both. The methods disagree on it if two put it in opposite orders, each by more than any stated margin, and it's otherwise too close to tell if one is within that margin. Signs are counted likewise. A percentage is null where the mean size is within the margin. Agreement between methods doesn't show that they're right.", "quantities": [{"quantity": "pKa, with 12 outer waters", "methods_and_checks": ["Single points in def2-TZVPD and SMD water, with any CCSD(T) in a local approximation (DLPNO) and near its basis limit, on B3LYP-D4's structures and vibrations of the lowest forms that a learned potential proposed, at 25 °C. Any CCSD(T) has ωB97M-V's outer waters. All methods share their arrangements, which scatter by about 6 kJ/mol a solute, so small differences between members may be chance. Against 183 pKa values of complexes and oxoacids that were measured, or follow from measured constants, ωB97M-V's values with 12 outer waters were 1.6 powers of ten off on average (26% of their mean size), with a mean error of −0.3. The other methods' average misses were: PBE0-D3(BJ) 2.2, r²SCAN-D4 2.6, CCSD(T) 2.1 (on 81). Between like-charged cases that differ only in the ion or the ligand, the 1548 changes were off by 55% of their measured mean size, and 90% of the 1221 of a power of ten or more had the right sign. Within one oxidation state, the 563 changes were off by 80% of their measured mean size, and 85% of the 362 of a power of ten or more had the right sign. The check of ωB97M-V, whose marks were 2 powers of ten, 50% and 85%, was missed. ", {"for": ["Ta"], "about": "The local approximation can err more for a metal's oxo ions than for other species. On seven such reactions it was within 0.04 eV of canonical CCSD(T) for four, and off by 1.0, 2.2 and 2.3 powers of ten for the rest, the last being for HMnO₄'s pKa with no outer waters, which it puts at −2.0 against the canonical −4.3 (about 50% off)."}], "members": [{"member": "As", "note": "[As(HPO₄)(OH)₄]⁻ ⇌ [AsO₂(HPO₄)(OH)]²⁻ + H₂O + H⁺.", "ωB97M-V": -0.1, "PBE0-D3(BJ)": -3.0, "r²SCAN-D4": -2.2, "CCSD(T)": -3.2}, {"member": "Ta", "note": "[Ta(HPO₄)(OH)₄(H₂O)]⁻ ⇌ [TaO(HPO₄)(OH)₃(H₂O)]²⁻ + H⁺.", "ωB97M-V": 2.4, "PBE0-D3(BJ)": 2.8, "r²SCAN-D4": 1.5, "CCSD(T)": -0.1}], "agreement": {"margin": 0.5, "all methods": {"on_each_member's_sign": {"agree": 0, "disagree": 0, "too_close_to_tell": 2}, "on_each_pair's_order": {"agree": 1, "disagree": 0}}, "PBE0-D3(BJ) against ωB97M-V": {"on_each_member's_sign": {"agree": 1, "disagree": 0, "too_close_to_tell": 1}, "on_each_pair's_order": {"agree": 1, "disagree": 0}, "mean_difference": -1.25, "mean_absolute_difference_as_percent_of_the_mean_size": 132.0, "mean_absolute_difference_in_changes_between_members_as_percent_of_their_mean_size": 132.0}, "r²SCAN-D4 against ωB97M-V": {"on_each_member's_sign": {"agree": 1, "disagree": 0, "too_close_to_tell": 1}, "on_each_pair's_order": {"agree": 1, "disagree": 0}, "mean_difference": -1.5, "mean_absolute_difference_as_percent_of_the_mean_size": 120.0, "mean_absolute_difference_in_changes_between_members_as_percent_of_their_mean_size": 48.0}, "CCSD(T) against ωB97M-V": {"on_each_member's_sign": {"agree": 0, "disagree": 0, "too_close_to_tell": 2}, "on_each_pair's_order": {"agree": 1, "disagree": 0}, "mean_difference": -2.8, "mean_absolute_difference_as_percent_of_the_mean_size": 224.0, "mean_absolute_difference_in_changes_between_members_as_percent_of_their_mean_size": 24.0}}}, {"quantity": "pKa, with no outer waters", "methods_and_checks": ["Single points in def2-TZVPD and SMD water, with any CCSD(T) in a local approximation (DLPNO) and near its basis limit, on B3LYP-D4's structures and vibrations of the lowest forms that a learned potential proposed, at 25 °C. Each species' form was chosen by ωB97M-V, allowing for outer waters, and so needn't be its lowest without them, or in another method. Against 184 pKa values of complexes and oxoacids that were measured, or follow from measured constants, ωB97M-V's values with no outer waters were 3.7 powers of ten off on average (61% of their mean size), with a mean error of −1.6. The other methods' average misses were: PBE0-D3(BJ) 3.7, r²SCAN-D4 3.6, LC-ωPBE-D3(BJ) 3.8, CCSD(T) 4.3 (on 98). Between like-charged cases that differ only in the ion or the ligand, the 1583 changes were off by 91% of their measured mean size, and 87% of the 1256 of a power of ten or more had the right sign. Within one oxidation state, the 564 changes were off by 118% of their measured mean size, and 85% of the 363 of a power of ten or more had the right sign. The check of ωB97M-V, whose marks were 2 powers of ten, 50% and 85%, was missed. ", {"for": ["Ta"], "about": "The local approximation can err more for a metal's oxo ions than for other species. On seven such reactions it was within 0.04 eV of canonical CCSD(T) for four, and off by 1.0, 2.2 and 2.3 powers of ten for the rest, the last being for HMnO₄'s pKa with no outer waters, which it puts at −2.0 against the canonical −4.3 (about 50% off)."}], "members": [{"member": "As", "note": "[As(HPO₄)(OH)₄]⁻ ⇌ [AsO₂(HPO₄)(OH)]²⁻ + H₂O + H⁺.", "ωB97M-V": 2.2, "PBE0-D3(BJ)": 4.6, "r²SCAN-D4": 4.2, "LC-ωPBE-D3(BJ)": 4.7, "CCSD(T)": 0.7}, {"member": "Ta", "note": "[Ta(HPO₄)(OH)₄(H₂O)]⁻ ⇌ [TaO(HPO₄)(OH)₃(H₂O)]²⁻ + H⁺.", "ωB97M-V": 5.2, "PBE0-D3(BJ)": 7.7, "r²SCAN-D4": 7.0, "LC-ωPBE-D3(BJ)": 8.1, "CCSD(T)": 4.3}], "agreement": {"margin": 0.5, "all methods": {"on_each_member's_sign": {"agree": 2, "disagree": 0}, "on_each_pair's_order": {"agree": 1, "disagree": 0}}, "PBE0-D3(BJ) against ωB97M-V": {"on_each_member's_sign": {"agree": 2, "disagree": 0}, "on_each_pair's_order": {"agree": 1, "disagree": 0}, "mean_difference": 2.45, "mean_absolute_difference_as_percent_of_the_mean_size": 66.2, "mean_absolute_difference_in_changes_between_members_as_percent_of_their_mean_size": 3.3}, "r²SCAN-D4 against ωB97M-V": {"on_each_member's_sign": {"agree": 2, "disagree": 0}, "on_each_pair's_order": {"agree": 1, "disagree": 0}, "mean_difference": 1.9, "mean_absolute_difference_as_percent_of_the_mean_size": 51.4, "mean_absolute_difference_in_changes_between_members_as_percent_of_their_mean_size": 6.7}, "LC-ωPBE-D3(BJ) against ωB97M-V": {"on_each_member's_sign": {"agree": 2, "disagree": 0}, "on_each_pair's_order": {"agree": 1, "disagree": 0}, "mean_difference": 2.7, "mean_absolute_difference_as_percent_of_the_mean_size": 73.0, "mean_absolute_difference_in_changes_between_members_as_percent_of_their_mean_size": 13.3}, "CCSD(T) against ωB97M-V": {"on_each_member's_sign": {"agree": 2, "disagree": 0}, "on_each_pair's_order": {"agree": 1, "disagree": 0}, "mean_difference": -1.2, "mean_absolute_difference_as_percent_of_the_mean_size": 32.4, "mean_absolute_difference_in_changes_between_members_as_percent_of_their_mean_size": 20.0}}}]}